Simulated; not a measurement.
{"formula": "La2MgPd3Ge4", "space_group": "P-4m2", "property": "electric field gradients and quadrupole couplings", "method": {"name": "r²SCAN", "program": "our DFT code", "known_error": "In our tests on 74 crystals, 83 quadrupole couplings of various elements lay typically 10% from the measured ones, and within 25% four times in five, though small ones can be far off."}, "notes": ["The gradients are for atoms at rest. Vzz is the tensor's principal value of largest size. A coupling is the size of eQVzz/h, for the isotope's tabulated quadrupole moment Q (Stone, IAEA, INDC(NDS)-0833, 2021). A site's number counts its element's sites in the structure's order."], "caution": "Some of these results are doubtful; see the notes after them.", "values": {"sites": {"La": {"Vzz_1e21_V_per_m2": 6.38, "asymmetry": 0.06, "Vzz_axis": "along c", "isotope": "139La", "quadrupole_coupling_size_MHz": 31.8, "highest_NQR_line_MHz": 6.81}, "Mg": {"Vzz_1e21_V_per_m2": -0.49, "asymmetry": 0.0, "isotope": "25Mg", "quadrupole_coupling_size_MHz": 2.38, "highest_NQR_line_MHz": 0.713}, "Pd1": {"Vzz_1e21_V_per_m2": -1.94, "asymmetry": 0.0, "isotope": "105Pd", "quadrupole_coupling_size_MHz": 31.0, "highest_NQR_line_MHz": 9.31}, "Pd2": {"Vzz_1e21_V_per_m2": -1.95, "asymmetry": 0.18, "isotope": "105Pd", "quadrupole_coupling_size_MHz": 31.1, "highest_NQR_line_MHz": 9.28}, "Ge1": {"Vzz_1e21_V_per_m2": -9.12, "asymmetry": 0.0, "isotope": "73Ge", "quadrupole_coupling_size_MHz": 43.2, "highest_NQR_line_MHz": 7.2}, "Ge2": {"Vzz_1e21_V_per_m2": -9.93, "asymmetry": 0.0, "isotope": "73Ge", "quadrupole_coupling_size_MHz": 47.1, "highest_NQR_line_MHz": 7.84}, "Ge3": {"Vzz_1e21_V_per_m2": -4.34, "asymmetry": 0.08, "isotope": "73Ge", "quadrupole_coupling_size_MHz": 20.6, "highest_NQR_line_MHz": 3.43}}}, "structure": {"cell": {"a": 4.332, "c": 10.688}, "sites": [["La", "2g", 0, 0.5, 0.2592], ["Mg", "1a", 0, 0, 0], ["Pd", "1b", 0.5, 0.5, 0], ["Pd", "2g", 0, 0.5, 0.6212], ["Ge", "1c", 0.5, 0.5, 0.5], ["Ge", "1d", 0, 0, 0.5], ["Ge", "2g", 0, 0.5, 0.855]], "relaxed_in": "r²SCAN", "starting_structure": "a calculated one from the Alexandria database"}, "ground_state": {"method": "r²SCAN", "program": "our DFT code", "energy_above_hull_meV_per_atom": 19, "magnetic_order": "none"}, "notes_on_the_results": {"notes": ["The gradient at Pd1 and Pd2 is what is left of large parts that cancel. In our repeats of gradients over 0.3 × 10²¹ V/m² that passed our other checks, our DFT code's and VASP's sizes differed by over a quarter at 3 of 36 sites of Pd and 12 of 55 of Pt.", "At Mg, Pd1, Pd2, Ge1, Ge2 and Ge3, a coarser mesh of k-points may change the gradient by up to a quarter, or by 0.04 × 10²¹ V/m² where it is small."]}, "run_times": {"this_property": ["Our DFT code, r²SCAN single point with electric field gradients, 2 runs (10 atoms): 19 s (968 k-points) and 25 s (1,960 k-points) on 16 vCPUs (AMD EPYC)."]}}